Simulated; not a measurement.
{"material": "amorphous SiO₂/largely crystalline HfO₂ with an oxide layer of 75% Na and 25% Ta", "family": "dipole layers between amorphous silica and largely crystalline hafnia", "design": {"dopant": "Na", "codopant": "Ta", "share": 25}, "added_cations_1e14_per_cm2": {"Na": 5.44, "Ta": 1.81}, "method": "Learned potentials made this structure. NEP89 quenched the two films, and PET-MAD relaxed them, and then, with every mass set to 25 u, melted the middle of the stack at 5000 K, held it at 3200 K for 4.5 ps, cooled it to 1400 K in 9 ps and then to 100 K, and relaxed it. r²SCAN at 500 eV (PAW, Γ point, dipole correction) then relaxed it for up to 12 steps, towards 0.12 eV/Å. Atoms tagged 0 stayed where the potentials put them, and those tagged 2 moved as one body. The undoped stacks' and crystalline oxides' values were calculated beforehand in the DFT code, with the same PAW files. A threshold shift is the vacuum step of a blank, which is the same stack with a layer of HfO₂, less this stack's.", "check_against_measurements": "This method missed its check: for six elements, differences between mean shifts were 0.32 V off, where 0.25 was allowed and predicting no change gives 0.44. That supports a large change's direction, and not its size. The other quantities are unchecked. No measured shift was compared for Na.", "limits": "There is no silicon channel, gate metal or fixed charge, and the layer was put at the interface by hand. The potentials have no explicit long-range electrostatics. PET-MAD's energies favour large dipoles more than r²SCAN's do, so it probably exaggerates differences between layers. The slab's free faces can set its gap. The melt's height is fixed by an assumed volume for each oxide, which the added thickness mostly repeats.", "note": "This is one small glass. Its step scatters from glass to glass by 0.6 to 1.2 V, depending on the layer, so only the mean of many is a prediction. A state's shares are as the DFT code divides it among the atoms, and another division would give other shares.", "zero_of_the_shifts": "The blank only adds HfO₂ to HfO₂, which should shift nothing, yet its vacuum step lies 0.26 ± 0.05 V from that of the stack with no layer, for an unknown cause. So the zero of these shifts is unsure by about that much, and those from the blank were mostly more negative than the measured ones.", "threshold_shift_of_all_cells_V": {"mean": -1.334, "standard_error": 0.088, "cells": 127, "mean_from_the_stack_with_no_layer": -1.066}, "r2SCAN": {"vacuum_step_hafnia_less_silica_eV": 0.126, "slab_gap_eV": 3.593, "highest_filled_state_shares": {"Si": 0.0, "O": 0.94, "Hf": 0.03, "Na": 0.03, "Ta": 0.0}, "lowest_empty_state_shares": {"Si": 0.24, "O": 0.69, "Hf": 0.01, "Na": 0.04, "Ta": 0.01}, "threshold_shift_V": -0.978, "largest_force_left_eV_per_angstrom": 0.081, "dopants": {"Na": {"effective_coordination_number": 4.04, "oxygen_bond_angstrom": 2.322, "share_of_its_oxygens_on_Si": 0.33, "share_of_its_oxygens_on_Hf": 0.76}, "Ta": {"effective_coordination_number": 5.01, "oxygen_bond_angstrom": 1.951, "share_of_its_oxygens_on_Si": 0.1, "share_of_its_oxygens_on_Hf": 0.8}}, "Si_O_Si_bridges": 45, "oxygens_on_one_Si": 6, "O_O_bonds": 0}, "structure_from_the_learned_potentials": {"cell_angstrom": [10.5, 10.5, 29.0], "elements": "Si O Si O O O O O O Si O O O O Si Si O Si O Si O O O O Si O Si Si O O Si O O Si Si Si O O O Si O Si O O O Si Si Si Si O O O O O O O O O O O Si Si O O Si O O Si O O O O O O O Hf Hf O O Hf O O O Hf O O Hf O Hf O O Hf O Hf O O Hf Hf O O Hf O O Hf O O O O Hf Hf Hf O O O O O Hf O Hf O O O O O O O O Hf Hf O O O Hf Hf Hf O O O O O O Hf Hf O O Na Na Ta O O O Na Na Na Na Ta O O O O", "tags": "0001010000110101000111100111100111110110010100100001100100011101111000111121211111212121212121111122121121212222111221222221121112212212122212221111111111111111", "positions_angstrom": [[9.522, 5.212, 6.663], [1.116, 10.161, 7.874], [8.882, 2.516, 6.656], [4.953, 0.17, 11.509], [2.77, 6.05, 5.831], [8.395, 3.096, 12.649], [8.828, 3.955, 5.879], [6.67, 3.954, 9.229], [2.35, 8.626, 5.948], [1.227, 9.735, 6.284], [2.59, 9.763, 11.891], [9.88, 5.331, 12.688], [7.623, 1.512, 6.389], [4.109, 8.28, 10.298], [9.323, 7.994, 6.603], [3.422, 4.428, 9.385], [2.025, 3.406, 5.568], [4.542, 7.228, 9.114], [2.175, 1.933, 7.619], [3.557, 0.594, 12.203], [8.537, 1.32, 10.705], [0.898, 1.778, 9.876], [2.791, 1.949, 11.712], [5.944, 7.46, 8.295], [6.15, 8.318, 6.915], [6.244, 2.439, 11.188], [9.464, 6.922, 12.509], [10.359, 8.159, 9.685], [2.877, 0.084, 9.512], [8.635, 5.38, 8.031], [1.447, 2.0, 6.162], [7.198, 9.589, 10.814], [5.436, 7.448, 15.588], [6.317, 10.001, 12.156], [9.541, 3.978, 11.911], [1.595, 2.755, 10.983], [1.71, 0.561, 5.441], [4.267, 3.089, 9.632], [7.926, 7.131, 12.835], [3.375, 7.465, 6.399], [9.518, 6.581, 5.82], [7.598, 1.914, 11.906], [7.717, 8.217, 6.495], [4.313, 5.75, 9.765], [3.365, 7.484, 8.024], [2.111, 4.739, 6.544], [2.729, 9.197, 10.343], [8.258, 4.146, 9.006], [6.875, 0.624, 7.555], [3.033, 4.495, 7.84], [9.944, 7.774, 8.109], [0.486, 9.145, 16.312], [0.433, 3.134, 12.024], [5.924, 9.937, 7.007], [8.842, 2.826, 8.254], [9.799, 9.63, 10.077], [4.935, 7.755, 5.944], [0.576, 4.932, 7.043], [10.242, 9.147, 5.914], [1.479, 8.264, 9.926], [8.375, 10.363, 10.0], [5.802, 2.678, 9.656], [5.98, 1.523, 8.548], [9.833, 7.215, 10.908], [3.409, 0.082, 15.113], [9.046, 4.289, 10.407], [10.415, 7.624, 13.664], [1.67, 0.915, 8.771], [10.326, 1.927, 6.284], [8.086, 10.448, 8.4], [2.135, 4.168, 10.354], [6.006, 8.867, 13.205], [6.466, 1.094, 17.829], [1.487, 8.821, 19.669], [1.351, 4.672, 23.555], [1.196, 9.962, 17.999], [8.356, 6.117, 22.025], [10.137, 6.636, 17.586], [8.573, 8.924, 15.34], [10.165, 7.597, 19.43], [5.035, 4.035, 16.497], [1.336, 1.46, 19.939], [6.599, 2.281, 21.549], [9.935, 2.301, 19.328], [1.344, 2.228, 23.492], [9.813, 9.294, 18.618], [3.1, 3.524, 23.131], [0.257, 3.743, 18.076], [6.601, 3.531, 23.135], [1.329, 6.666, 15.825], [4.854, 9.923, 23.551], [1.617, 2.392, 16.902], [10.098, 7.524, 21.534], [3.128, 7.66, 19.336], [8.337, 6.739, 19.862], [1.391, 6.241, 19.598], [7.142, 7.746, 14.645], [5.08, 10.14, 18.026], [6.604, 10.251, 21.738], [8.357, 9.929, 23.549], [3.282, 2.239, 19.508], [3.104, 4.995, 21.739], [4.644, 0.016, 16.101], [6.437, 7.447, 19.344], [10.1, 10.25, 21.728], [2.873, 1.038, 17.966], [3.099, 2.274, 21.543], [2.957, 9.084, 14.646], [4.854, 0.866, 22.029], [10.104, 8.778, 23.117], [1.352, 0.862, 22.016], [10.093, 2.278, 21.537], [6.342, 5.93, 18.001], [1.679, 4.04, 15.843], [5.082, 3.485, 19.349], [8.352, 2.236, 23.501], [4.854, 6.114, 22.028], [8.251, 3.417, 18.982], [3.105, 8.776, 23.121], [6.614, 7.529, 21.543], [3.108, 7.522, 21.539], [3.106, 10.247, 21.731], [4.848, 4.675, 23.559], [2.066, 0.961, 15.504], [4.773, 8.772, 19.611], [1.353, 7.481, 23.487], [4.845, 0.963, 19.871], [1.351, 5.363, 17.495], [6.756, 2.202, 19.384], [8.364, 7.485, 23.5], [6.603, 5.002, 21.746], [6.641, 8.862, 17.98], [8.352, 0.87, 22.023], [1.353, 6.109, 22.021], [3.446, 7.375, 15.62], [4.847, 2.232, 23.505], [8.403, 1.043, 19.931], [4.859, 7.482, 23.498], [8.353, 4.679, 23.556], [10.103, 4.996, 21.735], [4.708, 6.249, 19.896], [6.609, 8.779, 23.127], [10.099, 3.525, 23.127], [1.355, 9.923, 23.542], [3.035, 8.84, 17.612], [3.91, 4.035, 14.654], [4.158, 7.655, 12.641], [10.037, 7.576, 15.719], [3.418, 6.18, 14.121], [3.871, 0.868, 13.738], [7.175, 0.711, 12.884], [0.792, 9.834, 14.051], [1.326, 5.393, 13.951], [8.328, 10.292, 17.231], [8.359, 5.107, 17.474], [4.78, 4.874, 18.031], [0.051, 1.243, 17.614], [2.778, 3.742, 18.235], [3.333, 6.233, 17.572], [8.526, 6.404, 15.465]]}, "structure_after_r2SCAN": {"cell_angstrom": [10.5, 10.5, 29.0], "elements": "Si O Si O O O O O O Si O O O O Si Si O Si O Si O O O O Si O Si Si O O Si O O Si Si Si O O O Si O Si O O O Si Si Si Si O O O O O O O O O O O Si Si O O Si O O Si O O O O O O O Hf Hf O O Hf O O O Hf O O Hf O Hf O O Hf O Hf O O Hf Hf O O Hf O O Hf O O O O Hf Hf Hf O O O O O Hf O Hf O O O O O O O O Hf Hf O O O Hf Hf Hf O O O O O O Hf Hf O O Na Na Ta O O O Na Na Na Na Ta O O O O", "tags": "0001010000110101000111100111100111110110010100100001100100011101111000111121211111212121212121111122121121212222111221222221121112212212122212221111111111111111", "positions_angstrom": [[9.522, 5.212, 6.663], [1.116, 10.161, 7.874], [8.882, 2.516, 6.656], [4.905, 0.179, 11.478], [2.77, 6.05, 5.831], [8.379, 3.009, 12.665], [8.828, 3.955, 5.879], [6.67, 3.954, 9.229], [2.35, 8.626, 5.948], [1.227, 9.735, 6.284], [2.535, 9.757, 11.841], [9.775, 5.28, 12.676], [7.623, 1.512, 6.389], [4.095, 8.281, 10.284], [9.323, 7.994, 6.603], [3.419, 4.423, 9.389], [2.025, 3.406, 5.568], [4.542, 7.228, 9.114], [2.175, 1.933, 7.619], [3.509, 0.562, 12.197], [8.512, 1.273, 10.713], [0.895, 1.768, 9.877], [2.777, 1.946, 11.726], [5.944, 7.46, 8.295], [6.15, 8.318, 6.915], [6.235, 2.428, 11.188], [9.339, 6.86, 12.454], [10.342, 8.126, 9.696], [2.885, 0.073, 9.476], [8.635, 5.38, 8.031], [1.447, 2.0, 6.162], [7.134, 9.558, 10.768], [5.215, 7.268, 15.433], [6.24, 9.942, 12.115], [9.495, 3.916, 11.916], [1.586, 2.749, 10.99], [1.71, 0.561, 5.441], [4.265, 3.085, 9.624], [7.779, 7.037, 12.676], [3.375, 7.465, 6.399], [9.518, 6.581, 5.82], [7.56, 1.847, 11.913], [7.717, 8.217, 6.495], [4.308, 5.746, 9.749], [3.365, 7.484, 8.024], [2.111, 4.739, 6.544], [2.713, 9.188, 10.313], [8.258, 4.146, 9.006], [6.875, 0.624, 7.555], [3.033, 4.495, 7.84], [9.944, 7.774, 8.109], [0.269, 8.945, 16.226], [0.416, 3.122, 12.023], [5.924, 9.937, 7.007], [8.842, 2.826, 8.254], [9.766, 9.586, 10.099], [4.935, 7.755, 5.944], [0.576, 4.932, 7.043], [10.242, 9.147, 5.914], [1.463, 8.249, 9.903], [8.344, 10.322, 10.004], [5.8, 2.678, 9.659], [5.98, 1.523, 8.548], [9.804, 7.144, 10.868], [3.219, -0.124, 15.04], [9.033, 4.24, 10.408], [10.23, 7.58, 13.616], [1.67, 0.915, 8.771], [10.326, 1.927, 6.284], [8.086, 10.448, 8.4], [2.124, 4.155, 10.344], [5.882, 8.785, 13.115], [6.242, 0.82, 17.745], [1.238, 8.534, 19.594], [1.09, 4.377, 23.443], [0.959, 9.713, 17.958], [8.096, 5.822, 21.913], [9.874, 6.373, 17.467], [8.314, 8.711, 15.329], [9.911, 7.31, 19.332], [4.784, 3.746, 16.387], [1.078, 1.115, 19.811], [6.339, 1.987, 21.437], [9.677, 2.021, 19.221], [1.084, 1.934, 23.38], [9.57, 9.007, 18.524], [2.839, 3.23, 23.02], [0.007, 3.482, 17.961], [6.34, 3.237, 23.024], [1.094, 6.451, 15.738], [4.594, 9.628, 23.44], [1.354, 2.142, 16.79], [9.837, 7.229, 21.422], [2.879, 7.377, 19.241], [8.087, 6.446, 19.752], [1.138, 5.959, 19.471], [6.952, 7.553, 14.535], [4.879, 9.865, 17.968], [6.344, 9.956, 21.626], [8.096, 9.634, 23.438], [3.028, 1.964, 19.397], [2.844, 4.701, 21.628], [4.412, -0.238, 16.066], [6.195, 7.14, 19.238], [9.84, 9.956, 21.616], [2.596, 0.799, 17.839], [2.838, 1.98, 21.432], [2.786, 8.888, 14.526], [4.594, 0.571, 21.918], [9.843, 8.483, 23.006], [1.091, 0.568, 21.905], [9.832, 1.983, 21.426], [6.093, 5.64, 17.88], [1.454, 3.804, 15.746], [4.826, 3.196, 19.228], [8.092, 1.941, 23.389], [4.594, 5.819, 21.916], [8.003, 3.135, 18.845], [2.845, 8.482, 23.01], [6.354, 7.235, 21.431], [2.847, 7.228, 21.427], [2.845, 9.952, 21.619], [4.588, 4.38, 23.448], [1.859, 0.749, 15.362], [4.523, 8.476, 19.514], [1.093, 7.186, 23.375], [4.579, 0.677, 19.753], [1.105, 5.099, 17.395], [6.514, 1.941, 19.287], [8.103, 7.191, 23.388], [6.342, 4.707, 21.634], [6.425, 8.581, 17.914], [8.091, 0.575, 21.911], [1.092, 5.814, 21.909], [3.223, 7.162, 15.55], [4.586, 1.937, 23.393], [8.157, 0.769, 19.814], [4.598, 7.187, 23.386], [8.093, 4.385, 23.444], [9.842, 4.701, 21.624], [4.446, 5.946, 19.778], [6.348, 8.484, 23.016], [9.839, 3.231, 23.016], [1.094, 9.628, 23.43], [2.766, 8.566, 17.518], [3.722, 3.807, 14.514], [3.952, 7.637, 12.71], [9.819, 7.376, 15.672], [3.202, 5.988, 14.037], [3.79, 0.738, 13.745], [7.116, 0.631, 12.859], [0.605, 9.683, 14.06], [1.161, 5.156, 13.922], [8.095, 10.05, 17.2], [8.109, 4.807, 17.301], [4.522, 4.595, 17.918], [-0.205, 0.983, 17.505], [2.516, 3.493, 18.154], [3.102, 5.965, 17.444], [8.318, 6.196, 15.287]]}, "run_times": ["melt and quench of 2 cells with the learned potential PET-MAD, 64 runs (160 atoms): 1,994 to 6,026 s each on 4 vCPUs (AMD EPYC, Intel Xeon).", "r²SCAN relaxation, 127 runs (160 atoms): 106 to 1,113 s each on 16 vCPUs (AMD EPYC, Intel Xeon).", "HSE06 single point, 4 runs (160 atoms): 590 to 739 s each on 16 vCPUs (AMD EPYC, Intel Xeon)."]}